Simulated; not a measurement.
{"material": "amorphous Nb₀.₈Mg₀.₂O₁.₆N₀.₄ on GaN", "family": "amorphous insulators on GaN and silicon carbide", "design": {"channel": "GaN", "host": "Nb", "guest": "Mg", "share": 0.2, "nitrogen": 0.2}, "what": "one periodic stack of amorphous Nb₀.₈Mg₀.₂O₁.₆N₀.₄ and GaN(0001), with two interfaces", "formula": "Ga120Mg7Nb28H18N136O62", "method": "Quenched from the melt with the learned potential PET-MAD, and partly relaxed in r²SCAN with the channel's inner planes held. The barriers use this stack's line-up, HSE06 edges for the channel, and dielectric-dependent PBE0 edges for the vibrating glass. The channel is two mirrored halves, whose backs are capped with hydrogen and face each other across a gap.", "check_against_measurements": {"summary": "Barriers for holes were compared with 18 photoemission values from three groups, mostly of simple oxides on GaN. A change of insulator within one group's values was 0.63 eV off, against 1.03 eV for predicting no change, but among the metal oxides alone it was hardly better than predicting no change. Barriers for electrons failed the same check (1.6 eV off, no better than no change), and oxynitrides, the interface's own dipole and the other properties are unchecked.", "properties": {"barrier for holes": {"bar": "missed, with an error in a change of 0.63 eV, where 0.5 was allowed and predicting no change gives 1.03", "least_change_taken_as_resolved": "0.65 eV"}}, "failed": {"barrier for electrons": "an error in a change of 1.63 eV, against a bar of 0.50 and 1.60 for predicting no change"}}, "known_limit": "Against 12 measured cases on GaN and SiC, ten of this method's conduction edges were within about 0.8 eV, as often high as low. MgO's was about 3 eV too low, and that of an oxide of Al and Ti 1.5 eV too high. So a change in the barrier for electrons between insulators was no better than predicting none.", "caveats": ["By our own rule, a cell is partly crystallised if its cations' strongest Bragg peak is over half a perfect crystal's. Glassy ones have 0.15 to 0.4 of it, and some lie between.", "The hybrid's gaps of these glasses can miss those of real films by about 2 eV either way. Silica's is 9.9 eV against a measured 8.9 (Afanas'ev and Stesmans, 2000), and MgO's barriers on GaN are 2.3 eV for holes and 0.1 for electrons, against a measured 1.2 and 2.8 (Supardan and colleagues, 2019)."], "quench_ps": 13.8, "partly_crystallised": false, "strongest_bragg_peak_of_the_cations": 0.392, "barriers_ev": {"electrons": 0.666, "holes": 0.197}, "r2scan_gap_at_one_k_point_ev": 1.561, "largest_force_left_ev_angstrom": 0.419, "structure_from_learned_potential": {"lattice_angstrom": [[9.567, 5.524, 0.0], [-9.567, 5.524, 0.0], [0.0, 0.0, 51.45]], "sites_fractional": [["Ga", 0.9984, 0.4999, 0.5443], ["Ga", 0.1674, 0.8393, 0.5433], ["Ga", 0.9993, 0.0003, 0.5443], ["Ga", 0.1662, 0.3341, 0.545], ["Ga", 0.337, 0.6699, 0.5438], ["Ga", 0.3348, 0.1692, 0.5468], ["Ga", 0.5014, 0.5025, 0.5457], ["Ga", 0.6653, 0.8322, 0.5447], ["Ga", 0.5024, 0.0047, 0.5447], ["Ga", 0.6637, 0.3342, 0.5461], ["Ga", 0.8303, 0.6643, 0.5445], ["Ga", 0.8365, 0.1695, 0.5454], ["N", 0.1674, 0.6697, 0.5329], ["N", 0.3346, 0.0039, 0.5326], ["N", 0.1672, 0.1666, 0.5329], ["N", 0.3333, 0.5016, 0.5329], ["N", 0.5007, 0.8377, 0.5325], ["N", 0.4984, 0.3345, 0.5328], ["N", 0.666, 0.6669, 0.532], ["N", 0.8321, 0.9999, 0.533], ["N", 0.6713, 0.1712, 0.5332], ["N", 0.832, 0.4978, 0.5327], ["N", 0.9973, 0.8326, 0.5329], ["N", 0.0018, 0.3362, 0.5325], ["Ga", 0.1667, 0.6668, 0.4947], ["Ga", 0.334, 0.0015, 0.4947], ["Ga", 0.1676, 0.1668, 0.495], ["Ga", 0.3336, 0.4998, 0.4949], ["Ga", 0.5003, 0.8343, 0.4946], ["Ga", 0.4996, 0.3333, 0.4951], ["Ga", 0.6661, 0.6663, 0.4946], ["Ga", 0.833, 1.0, 0.4949], ["Ga", 0.6679, 0.168, 0.4951], ["Ga", 0.8326, 0.499, 0.4948], ["Ga", 0.9991, 0.833, 0.4946], ["Ga", 0.0004, 0.3335, 0.4947], ["N", 0.0, 0.5, 0.4824], ["N", 0.1667, 0.8333, 0.4824], ["N", 0.0, 0.0, 0.4824], ["N", 0.1667, 0.3333, 0.4824], ["N", 0.3333, 0.6667, 0.4824], ["N", 0.3333, 0.1667, 0.4824], ["N", 0.5, 0.5, 0.4824], ["N", 0.6667, 0.8333, 0.4824], ["N", 0.5, 0.0, 0.4824], ["N", 0.6667, 0.3333, 0.4824], ["N", 0.8333, 0.6667, 0.4824], ["N", 0.8333, 0.1667, 0.4824], ["Ga", 0.0, 0.5, 0.4444], ["Ga", 0.1667, 0.8333, 0.4444], ["Ga", 0.0, 0.0, 0.4444], ["Ga", 0.1667, 0.3333, 0.4444], ["Ga", 0.3333, 0.6667, 0.4444], ["Ga", 0.3333, 0.1667, 0.4444], ["Ga", 0.5, 0.5, 0.4444], ["Ga", 0.6667, 0.8333, 0.4444], ["Ga", 0.5, 0.0, 0.4444], ["Ga", 0.6667, 0.3333, 0.4444], ["Ga", 0.8333, 0.6667, 0.4444], ["Ga", 0.8333, 0.1667, 0.4444], ["N", 0.1667, 0.6667, 0.4319], ["N", 0.3333, 1.0, 0.4319], ["N", 0.1667, 0.1667, 0.4319], ["N", 0.3333, 0.5, 0.4319], ["N", 0.5, 0.8333, 0.4319], ["N", 0.5, 0.3333, 0.4319], ["N", 0.6667, 0.6667, 0.4319], ["N", 0.8333, 1.0, 0.4319], ["N", 0.6667, 0.1667, 0.4319], ["N", 0.8333, 0.5, 0.4319], ["N", 0.0, 0.8333, 0.4319], ["N", 1.0, 0.3333, 0.4319], ["Ga", 0.1667, 0.6667, 0.3939], ["Ga", 0.3333, 1.0, 0.3939], ["Ga", 0.1667, 0.1667, 0.3939], ["Ga", 0.3333, 0.5, 0.3939], ["Ga", 0.5, 0.8333, 0.3939], ["Ga", 0.5, 0.3333, 0.3939], ["Ga", 0.6667, 0.6667, 0.3939], ["Ga", 0.8333, 1.0, 0.3939], ["Ga", 0.6667, 0.1667, 0.3939], ["Ga", 0.8333, 0.5, 0.3939], ["Ga", 0.0, 0.8333, 0.3939], ["Ga", 1.0, 0.3333, 0.3939], ["N", 0.0, 0.5, 0.3815], ["N", 0.1667, 0.8333, 0.3815], ["N", 0.0, 0.0, 0.3815], ["N", 0.1667, 0.3333, 0.3815], ["N", 0.3333, 0.6667, 0.3815], ["N", 0.3333, 0.1667, 0.3815], ["N", 0.5, 0.5, 0.3815], ["N", 0.6667, 0.8333, 0.3815], ["N", 0.5, 0.0, 0.3815], ["N", 0.6667, 0.3333, 0.3815], ["N", 0.8333, 0.6667, 0.3815], ["N", 0.8333, 0.1667, 0.3815], ["Ga", 0.0, 0.5, 0.3434], ["Ga", 0.1667, 0.8333, 0.3434], ["Ga", 0.0, 0.0, 0.3434], ["Ga", 0.1667, 0.3333, 0.3434], ["Ga", 0.3333, 0.6667, 0.3434], ["Ga", 0.3333, 0.1667, 0.3434], ["Ga", 0.5, 0.5, 0.3434], ["Ga", 0.6667, 0.8333, 0.3434], ["Ga", 0.5, 0.0, 0.3434], ["Ga", 0.6667, 0.3333, 0.3434], ["Ga", 0.8333, 0.6667, 0.3434], ["Ga", 0.8333, 0.1667, 0.3434], ["N", 0.1667, 0.6667, 0.331], ["N", 0.3333, 1.0, 0.331], ["N", 0.1667, 0.1667, 0.331], ["N", 0.3333, 0.5, 0.331], ["N", 0.5, 0.8333, 0.331], ["N", 0.5, 0.3333, 0.331], ["N", 0.6667, 0.6667, 0.331], ["N", 0.8333, 1.0, 0.331], ["N", 0.6667, 0.1667, 0.331], ["N", 0.8333, 0.5, 0.331], ["N", 0.0, 0.8333, 0.331], ["N", 1.0, 0.3333, 0.331], ["H", 0.3333, 1.0, 0.3111], ["H", 0.1667, 0.1667, 0.3111], ["H", 0.3333, 0.5, 0.3111], ["H", 0.5, 0.8333, 0.3111], ["H", 0.6667, 0.6667, 0.3111], ["H", 0.6667, 0.1667, 0.3111], ["H", 0.8333, 0.5, 0.3111], ["H", 0.0, 0.8333, 0.3111], ["H", 1.0, 0.3333, 0.3111], ["Ga", 0.9995, 0.5012, 0.0016], ["Ga", 0.1628, 0.8325, 0.9997], ["Ga", 0.9999, 0.001, 0.9994], ["Ga", 0.1661, 0.3333, 0.001], ["Ga", 0.33, 0.6689, 0.9988], ["Ga", 0.3321, 0.1677, 0.0029], ["Ga", 0.5021, 0.5031, 0.0009], ["Ga", 0.6677, 0.8375, 0.9994], ["Ga", 0.5011, 0.0001, 0.999], ["Ga", 0.6657, 0.3342, 0.0012], ["Ga", 0.8351, 0.6706, 0.9975], ["Ga", 0.8312, 0.1649, 1.0], ["N", 0.1655, 0.6688, 0.0132], ["N", 0.333, 0.9987, 0.0113], ["N", 0.1634, 0.166, 0.0133], ["N", 0.3338, 0.503, 0.0119], ["N", 0.4994, 0.8337, 0.0119], ["N", 0.5012, 0.3366, 0.0132], ["N", 0.6683, 0.6698, 0.0114], ["N", 0.8334, 0.0006, 0.0127], ["N", 0.6655, 0.1668, 0.0127], ["N", 0.8318, 0.5033, 0.0117], ["N", 0.9985, 0.8343, 0.0122], ["N", 0.9984, 0.3322, 0.0124], ["Ga", 0.1671, 0.6674, 0.0507], ["Ga", 0.3334, 0.9988, 0.0502], ["Ga", 0.1651, 0.166, 0.051], ["Ga", 0.3335, 0.501, 0.0503], ["Ga", 0.5001, 0.8333, 0.05], ["Ga", 0.5008, 0.3343, 0.0511], ["Ga", 0.6678, 0.6678, 0.05], ["Ga", 0.8334, 0.9999, 0.0504], ["Ga", 0.6666, 0.1662, 0.0505], ["Ga", 0.8333, 0.5013, 0.0502], ["Ga", 0.9996, 0.8333, 0.0501], ["Ga", 0.9995, 0.3327, 0.0506], ["N", 0.0, 0.5, 0.0629], ["N", 0.1667, 0.8333, 0.0629], ["N", 0.0, 0.0, 0.0629], ["N", 0.1667, 0.3333, 0.0629], ["N", 0.3333, 0.6667, 0.0629], ["N", 0.3333, 0.1667, 0.0629], ["N", 0.5, 0.5, 0.0629], ["N", 0.6667, 0.8333, 0.0629], ["N", 0.5, 0.0, 0.0629], ["N", 0.6667, 0.3333, 0.0629], ["N", 0.8333, 0.6667, 0.0629], ["N", 0.8333, 0.1667, 0.0629], ["Ga", 0.0, 0.5, 0.101], ["Ga", 0.1667, 0.8333, 0.101], ["Ga", 0.0, 0.0, 0.101], ["Ga", 0.1667, 0.3333, 0.101], ["Ga", 0.3333, 0.6667, 0.101], ["Ga", 0.3333, 0.1667, 0.101], ["Ga", 0.5, 0.5, 0.101], ["Ga", 0.6667, 0.8333, 0.101], ["Ga", 0.5, 0.0, 0.101], ["Ga", 0.6667, 0.3333, 0.101], ["Ga", 0.8333, 0.6667, 0.101], ["Ga", 0.8333, 0.1667, 0.101], ["N", 0.1667, 0.6667, 0.1134], ["N", 0.3333, 1.0, 0.1134], ["N", 0.1667, 0.1667, 0.1134], ["N", 0.3333, 0.5, 0.1134], ["N", 0.5, 0.8333, 0.1134], ["N", 0.5, 0.3333, 0.1134], ["N", 0.6667, 0.6667, 0.1134], ["N", 0.8333, 1.0, 0.1134], ["N", 0.6667, 0.1667, 0.1134], ["N", 0.8333, 0.5, 0.1134], ["N", 0.0, 0.8333, 0.1134], ["N", 1.0, 0.3333, 0.1134], ["Ga", 0.1667, 0.6667, 0.1514], ["Ga", 0.3333, 1.0, 0.1514], ["Ga", 0.1667, 0.1667, 0.1514], ["Ga", 0.3333, 0.5, 0.1514], ["Ga", 0.5, 0.8333, 0.1514], ["Ga", 0.5, 0.3333, 0.1514], ["Ga", 0.6667, 0.6667, 0.1514], ["Ga", 0.8333, 1.0, 0.1514], ["Ga", 0.6667, 0.1667, 0.1514], ["Ga", 0.8333, 0.5, 0.1514], ["Ga", 0.0, 0.8333, 0.1514], ["Ga", 1.0, 0.3333, 0.1514], ["N", 0.0, 0.5, 0.1639], ["N", 0.1667, 0.8333, 0.1639], ["N", 0.0, 0.0, 0.1639], ["N", 0.1667, 0.3333, 0.1639], ["N", 0.3333, 0.6667, 0.1639], ["N", 0.3333, 0.1667, 0.1639], ["N", 0.5, 0.5, 0.1639], ["N", 0.6667, 0.8333, 0.1639], ["N", 0.5, 0.0, 0.1639], ["N", 0.6667, 0.3333, 0.1639], ["N", 0.8333, 0.6667, 0.1639], ["N", 0.8333, 0.1667, 0.1639], ["Ga", 0.0, 0.5, 0.2019], ["Ga", 0.1667, 0.8333, 0.2019], ["Ga", 0.0, 0.0, 0.2019], ["Ga", 0.1667, 0.3333, 0.2019], ["Ga", 0.3333, 0.6667, 0.2019], ["Ga", 0.3333, 0.1667, 0.2019], ["Ga", 0.5, 0.5, 0.2019], ["Ga", 0.6667, 0.8333, 0.2019], ["Ga", 0.5, 0.0, 0.2019], ["Ga", 0.6667, 0.3333, 0.2019], ["Ga", 0.8333, 0.6667, 0.2019], ["Ga", 0.8333, 0.1667, 0.2019], ["N", 0.1667, 0.6667, 0.2144], ["N", 0.3333, 1.0, 0.2144], ["N", 0.1667, 0.1667, 0.2144], ["N", 0.3333, 0.5, 0.2144], ["N", 0.5, 0.8333, 0.2144], ["N", 0.5, 0.3333, 0.2144], ["N", 0.6667, 0.6667, 0.2144], ["N", 0.8333, 1.0, 0.2144], ["N", 0.6667, 0.1667, 0.2144], ["N", 0.8333, 0.5, 0.2144], ["N", 0.0, 0.8333, 0.2144], ["N", 1.0, 0.3333, 0.2144], ["H", 0.3333, 1.0, 0.2342], ["H", 0.1667, 0.1667, 0.2342], ["H", 0.3333, 0.5, 0.2342], ["H", 0.5, 0.8333, 0.2342], ["H", 0.6667, 0.6667, 0.2342], ["H", 0.6667, 0.1667, 0.2342], ["H", 0.8333, 0.5, 0.2342], ["H", 0.0, 0.8333, 0.2342], ["H", 1.0, 0.3333, 0.2342], ["N", 0.1572, 0.2541, 0.7232], ["O", 0.0903, 0.4935, 0.9207], ["O", 0.3306, 0.6798, 0.5808], ["O", 0.8242, 0.8337, 0.9233], ["O", 0.0125, 0.5017, 0.9658], ["O", 0.5373, 0.1242, 0.9137], ["Nb", 0.0561, 0.7555, 0.661], ["O", 0.9819, 0.5595, 0.6622], ["O", 0.1871, 0.7002, 0.6289], ["O", 0.8581, 0.0296, 0.6286], ["O", 0.1245, 0.8088, 0.9634], ["O", 0.4897, 0.6646, 0.9216], ["Nb", 0.9844, 0.8306, 0.9372], ["O", 0.0194, 0.5234, 0.5806], ["O", 0.7125, 0.8748, 0.669], ["Mg", 0.1046, 0.6755, 0.8855], ["Nb", 0.685, 0.0451, 0.6474], ["O", 0.7394, 0.3621, 0.6793], ["Mg", 0.0067, 0.3345, 0.9454], ["Nb", 0.2067, 0.4739, 0.6582], ["O", 0.1651, 0.3144, 0.5809], ["O", 0.8964, 0.2963, 0.7267], ["O", 0.2414, 0.8616, 0.6735], ["Nb", 0.6682, 0.1817, 0.9449], ["O", 0.9889, 0.1628, 0.9182], ["Nb", 0.845, 0.3692, 0.6501], ["O", 0.5145, 0.0432, 0.5796], ["Nb", 0.6767, 0.5139, 0.6046], ["Nb", 0.532, 0.6937, 0.6077], ["N", 0.0278, 0.8643, 0.6349], ["N", 0.3114, 0.6916, 0.9627], ["O", 0.3611, 0.017, 0.6235], ["N", 0.408, 0.2225, 0.6795], ["Nb", 0.0957, 0.3832, 0.7272], ["O", 0.8017, 0.6279, 0.5794], ["Nb", 0.93, 0.3701, 0.8879], ["O", 0.1784, 0.3377, 0.9643], ["O", 0.9757, 0.2849, 0.8572], ["Nb", 0.6111, 0.0508, 0.8901], ["N", 0.0339, 0.0605, 0.6762], ["O", 0.1989, 0.4025, 0.8184], ["N", 0.4846, 0.3347, 0.6245], ["Nb", 0.1716, 0.6808, 0.5937], ["O", 0.7092, 0.4117, 0.7336], ["Mg", 0.4987, 0.8305, 0.9438], ["O", 0.1673, 0.8379, 0.5804], ["Nb", 0.1499, 0.6573, 0.9452], ["O", 0.032, 0.3799, 0.6402], ["Nb", 0.3708, 0.7435, 0.8473], ["O", 0.6705, 0.8462, 0.9628], ["Nb", 0.3186, 0.5816, 0.9036], ["O", 0.5327, 0.8452, 0.6272], ["N", 0.3452, 0.4978, 0.6271], ["O", 0.6345, 0.8037, 0.5795], ["Nb", 0.725, 0.2925, 0.715], ["O", 0.8317, 0.6876, 0.9614], ["O", 0.3642, 0.7051, 0.8126], ["Mg", 0.1832, 0.0017, 0.6068], ["O", 0.2164, 0.7533, 0.8543], ["O", 0.8242, 0.2975, 0.9213], ["Nb", 0.8534, 0.0128, 0.9429], ["O", 0.3307, 0.2015, 0.9681], ["O", 0.3463, 0.24, 0.9192], ["O", 0.1637, 0.1773, 0.6195], ["N", 0.3701, 0.5903, 0.8667], ["O", 0.8172, 0.1848, 0.6679], ["Nb", 0.1996, 0.1695, 0.6961], ["Nb", 0.3426, 0.3438, 0.9484], ["O", 0.5543, 0.5537, 0.6775], ["O", 0.79, 0.4663, 0.6262], ["O", 0.2881, 0.737, 0.9111], ["O", 0.1328, 0.4981, 0.877], ["O", 0.1472, 0.4763, 0.6944], ["O", 0.6565, 0.3114, 0.9648], ["O", 0.5147, 0.9212, 0.8632], ["Nb", 0.4047, 0.0546, 0.6926], ["O", 0.0988, 0.9846, 0.9119], ["Mg", 0.2518, 0.54, 0.7914], ["O", 0.5217, 0.7393, 0.7141], ["Mg", 0.6562, 0.6785, 0.9442], ["N", 0.4903, 0.5012, 0.5826], ["O", 0.3602, 0.6717, 0.6663], ["Nb", 0.512, 0.1583, 0.6055], ["N", 0.6791, 0.1863, 0.6274], ["O", 0.6342, 0.3333, 0.5817], ["O", 0.006, 0.0026, 0.5811], ["O", 0.9061, 0.5088, 0.8784], ["Mg", 0.3664, 0.8461, 0.6458], ["Nb", 0.4431, 0.3813, 0.6596], ["O", 0.5266, 0.0098, 0.9625], ["O", 0.8813, 0.1759, 0.5802], ["Nb", 0.1643, 0.1757, 0.9033], ["Nb", 0.91, 0.9131, 0.6573], ["O", 0.2552, 0.3936, 0.9163], ["O", 0.2417, 0.0317, 0.711], ["N", 0.9845, 0.9918, 0.9622], ["N", 0.2548, 0.3387, 0.6695], ["O", 0.1771, 0.4862, 0.7567], ["O", 0.7438, 0.2046, 0.8743], ["N", 0.1912, 0.2258, 0.8688], ["O", 0.6727, 0.9832, 0.9175], ["N", 0.5453, 0.1202, 0.7163], ["Nb", 0.3355, 0.3593, 0.6035], ["Nb", 0.1699, 0.3752, 0.8533], ["O", 0.5196, 0.9913, 0.668], ["O", 0.9208, 0.7735, 0.68], ["O", 0.033, 0.7156, 0.9182], ["O", 0.3357, 0.1663, 0.5829], ["Nb", 0.9927, 0.1342, 0.6016], ["Nb", 0.5393, 0.7183, 0.6818], ["N", 0.6601, 0.657, 0.6238], ["O", 0.5056, 0.5002, 0.9629], ["N", 0.8236, 0.1539, 0.9624]]}, "structure_after_r2scan": {"lattice_angstrom": [[9.567, 5.524, 0.0], [-9.567, 5.524, 0.0], [0.0, 0.0, 51.45]], "sites_fractional": [["Ga", 0.9991, 0.499, 0.5449], ["Ga", 0.1681, 0.8379, 0.544], ["Ga", 0.9999, 0.9992, 0.5446], ["Ga", 0.1671, 0.333, 0.5453], ["Ga", 0.3376, 0.669, 0.5441], ["Ga", 0.3354, 0.1682, 0.5471], ["Ga", 0.5017, 0.5009, 0.546], ["Ga", 0.6658, 0.8309, 0.5451], ["Ga", 0.503, 0.0038, 0.545], ["Ga", 0.6642, 0.3333, 0.5464], ["Ga", 0.8304, 0.6631, 0.5451], ["Ga", 0.8371, 0.1682, 0.5457], ["N", 0.1679, 0.6688, 0.533], ["N", 0.335, 0.0026, 0.5328], ["N", 0.1678, 0.1658, 0.533], ["N", 0.3337, 0.5008, 0.533], ["N", 0.5014, 0.8368, 0.5326], ["N", 0.499, 0.3333, 0.5329], ["N", 0.6666, 0.6658, 0.5322], ["N", 0.8328, 0.9987, 0.5331], ["N", 0.6718, 0.1703, 0.5333], ["N", 0.8328, 0.4973, 0.533], ["N", 0.998, 0.8314, 0.5332], ["N", 0.0025, 0.3354, 0.5328], ["Ga", 0.1668, 0.6668, 0.4949], ["Ga", 0.334, 0.0013, 0.495], ["Ga", 0.1677, 0.1668, 0.4952], ["Ga", 0.3336, 0.4997, 0.4951], ["Ga", 0.5005, 0.8343, 0.4948], ["Ga", 0.4996, 0.3332, 0.4953], ["Ga", 0.6663, 0.6662, 0.4949], ["Ga", 0.833, 0.9998, 0.4951], ["Ga", 0.6679, 0.168, 0.4953], ["Ga", 0.8327, 0.499, 0.4951], ["Ga", 0.9992, 0.8328, 0.4949], ["Ga", 0.0005, 0.3336, 0.495], ["N", 0.0, 0.5, 0.4824], ["N", 0.1667, 0.8333, 0.4824], ["N", 0.0, 0.0, 0.4824], ["N", 0.1667, 0.3333, 0.4824], ["N", 0.3333, 0.6667, 0.4824], ["N", 0.3333, 0.1667, 0.4824], ["N", 0.5, 0.5, 0.4824], ["N", 0.6667, 0.8333, 0.4824], ["N", 0.5, 0.0, 0.4824], ["N", 0.6667, 0.3333, 0.4824], ["N", 0.8333, 0.6667, 0.4824], ["N", 0.8333, 0.1667, 0.4824], ["Ga", 0.0, 0.5, 0.4444], ["Ga", 0.1667, 0.8333, 0.4444], ["Ga", 0.0, 0.0, 0.4444], ["Ga", 0.1667, 0.3333, 0.4444], ["Ga", 0.3333, 0.6667, 0.4444], ["Ga", 0.3333, 0.1667, 0.4444], ["Ga", 0.5, 0.5, 0.4444], ["Ga", 0.6667, 0.8333, 0.4444], ["Ga", 0.5, 0.0, 0.4444], ["Ga", 0.6667, 0.3333, 0.4444], ["Ga", 0.8333, 0.6667, 0.4444], ["Ga", 0.8333, 0.1667, 0.4444], ["N", 0.1667, 0.6667, 0.4319], ["N", 0.3333, 1.0, 0.4319], ["N", 0.1667, 0.1667, 0.4319], ["N", 0.3333, 0.5, 0.4319], ["N", 0.5, 0.8333, 0.4319], ["N", 0.5, 0.3333, 0.4319], ["N", 0.6667, 0.6667, 0.4319], ["N", 0.8333, 1.0, 0.4319], ["N", 0.6667, 0.1667, 0.4319], ["N", 0.8333, 0.5, 0.4319], ["N", 0.0, 0.8333, 0.4319], ["N", 1.0, 0.3333, 0.4319], ["Ga", 0.1667, 0.6667, 0.3939], ["Ga", 0.3333, 1.0, 0.3939], ["Ga", 0.1667, 0.1667, 0.3939], ["Ga", 0.3333, 0.5, 0.3939], ["Ga", 0.5, 0.8333, 0.3939], ["Ga", 0.5, 0.3333, 0.3939], ["Ga", 0.6667, 0.6667, 0.3939], ["Ga", 0.8333, 1.0, 0.3939], ["Ga", 0.6667, 0.1667, 0.3939], ["Ga", 0.8333, 0.5, 0.3939], ["Ga", 0.0, 0.8333, 0.3939], ["Ga", 1.0, 0.3333, 0.3939], ["N", 0.0, 0.5, 0.3815], ["N", 0.1667, 0.8333, 0.3815], ["N", 0.0, 0.0, 0.3815], ["N", 0.1667, 0.3333, 0.3815], ["N", 0.3333, 0.6667, 0.3815], ["N", 0.3333, 0.1667, 0.3815], ["N", 0.5, 0.5, 0.3815], ["N", 0.6667, 0.8333, 0.3815], ["N", 0.5, 0.0, 0.3815], ["N", 0.6667, 0.3333, 0.3815], ["N", 0.8333, 0.6667, 0.3815], ["N", 0.8333, 0.1667, 0.3815], ["Ga", 0.0, 0.5, 0.3434], ["Ga", 0.1667, 0.8333, 0.3434], ["Ga", 0.0, 0.0, 0.3434], ["Ga", 0.1667, 0.3333, 0.3434], ["Ga", 0.3333, 0.6667, 0.3434], ["Ga", 0.3333, 0.1667, 0.3434], ["Ga", 0.5, 0.5, 0.3434], ["Ga", 0.6667, 0.8333, 0.3434], ["Ga", 0.5, 0.0, 0.3434], ["Ga", 0.6667, 0.3333, 0.3434], ["Ga", 0.8333, 0.6667, 0.3434], ["Ga", 0.8333, 0.1667, 0.3434], ["N", 0.1667, 0.6667, 0.331], ["N", 0.3333, 1.0, 0.331], ["N", 0.1667, 0.1667, 0.331], ["N", 0.3333, 0.5, 0.331], ["N", 0.5, 0.8333, 0.331], ["N", 0.5, 0.3333, 0.331], ["N", 0.6667, 0.6667, 0.331], ["N", 0.8333, 1.0, 0.331], ["N", 0.6667, 0.1667, 0.331], ["N", 0.8333, 0.5, 0.331], ["N", 0.0, 0.8333, 0.331], ["N", 1.0, 0.3333, 0.331], ["H", 0.3333, 1.0, 0.3111], ["H", 0.1667, 0.1667, 0.3111], ["H", 0.3333, 0.5, 0.3111], ["H", 0.5, 0.8333, 0.3111], ["H", 0.6667, 0.6667, 0.3111], ["H", 0.6667, 0.1667, 0.3111], ["H", 0.8333, 0.5, 0.3111], ["H", 0.0, 0.8333, 0.3111], ["H", 1.0, 0.3333, 0.3111], ["Ga", 0.001, 0.502, 0.0012], ["Ga", 0.1635, 0.8359, 0.0007], ["Ga", 0.9984, 0.001, 0.9994], ["Ga", 0.1679, 0.3362, 0.0006], ["Ga", 0.3323, 0.6703, 0.0008], ["Ga", 0.3331, 0.1731, 0.0005], ["Ga", 0.5033, 0.5026, 0.0016], ["Ga", 0.6667, 0.8355, 0.9995], ["Ga", 0.5026, 0.0012, 0.9993], ["Ga", 0.6675, 0.334, 0.0004], ["Ga", 0.8355, 0.6706, 0.9984], ["Ga", 0.8323, 0.1658, 0.9989], ["N", 0.165, 0.6706, 0.0137], ["N", 0.3348, 0.0039, 0.0107], ["N", 0.1641, 0.1673, 0.0127], ["N", 0.3354, 0.5034, 0.0128], ["N", 0.5018, 0.8366, 0.0127], ["N", 0.5031, 0.3354, 0.013], ["N", 0.6695, 0.6703, 0.0122], ["N", 0.8322, 0.001, 0.0124], ["N", 0.6674, 0.1677, 0.0125], ["N", 0.8329, 0.5025, 0.0117], ["N", 0.9987, 0.8358, 0.0127], ["N", 0.9989, 0.333, 0.0121], ["Ga", 0.1665, 0.6672, 0.0509], ["Ga", 0.3339, 0.0004, 0.0499], ["Ga", 0.1657, 0.1663, 0.0505], ["Ga", 0.3335, 0.5006, 0.0506], ["Ga", 0.5008, 0.834, 0.0504], ["Ga", 0.5007, 0.3335, 0.0508], ["Ga", 0.6678, 0.6679, 0.0502], ["Ga", 0.8332, 0.0002, 0.0502], ["Ga", 0.6671, 0.1665, 0.0503], ["Ga", 0.8332, 0.5009, 0.0501], ["Ga", 0.9994, 0.8335, 0.0504], ["Ga", 0.9994, 0.3326, 0.0503], ["N", 0.0, 0.5, 0.0629], ["N", 0.1667, 0.8333, 0.0629], ["N", 0.0, 0.0, 0.0629], ["N", 0.1667, 0.3333, 0.0629], ["N", 0.3333, 0.6667, 0.0629], ["N", 0.3333, 0.1667, 0.0629], ["N", 0.5, 0.5, 0.0629], ["N", 0.6667, 0.8333, 0.0629], ["N", 0.5, 0.0, 0.0629], ["N", 0.6667, 0.3333, 0.0629], ["N", 0.8333, 0.6667, 0.0629], ["N", 0.8333, 0.1667, 0.0629], ["Ga", 0.0, 0.5, 0.101], ["Ga", 0.1667, 0.8333, 0.101], ["Ga", 0.0, 0.0, 0.101], ["Ga", 0.1667, 0.3333, 0.101], ["Ga", 0.3333, 0.6667, 0.101], ["Ga", 0.3333, 0.1667, 0.101], ["Ga", 0.5, 0.5, 0.101], ["Ga", 0.6667, 0.8333, 0.101], ["Ga", 0.5, 0.0, 0.101], ["Ga", 0.6667, 0.3333, 0.101], ["Ga", 0.8333, 0.6667, 0.101], ["Ga", 0.8333, 0.1667, 0.101], ["N", 0.1667, 0.6667, 0.1134], ["N", 0.3333, 1.0, 0.1134], ["N", 0.1667, 0.1667, 0.1134], ["N", 0.3333, 0.5, 0.1134], ["N", 0.5, 0.8333, 0.1134], ["N", 0.5, 0.3333, 0.1134], ["N", 0.6667, 0.6667, 0.1134], ["N", 0.8333, 1.0, 0.1134], ["N", 0.6667, 0.1667, 0.1134], ["N", 0.8333, 0.5, 0.1134], ["N", 0.0, 0.8333, 0.1134], ["N", 1.0, 0.3333, 0.1134], ["Ga", 0.1667, 0.6667, 0.1514], ["Ga", 0.3333, 1.0, 0.1514], ["Ga", 0.1667, 0.1667, 0.1514], ["Ga", 0.3333, 0.5, 0.1514], ["Ga", 0.5, 0.8333, 0.1514], ["Ga", 0.5, 0.3333, 0.1514], ["Ga", 0.6667, 0.6667, 0.1514], ["Ga", 0.8333, 1.0, 0.1514], ["Ga", 0.6667, 0.1667, 0.1514], ["Ga", 0.8333, 0.5, 0.1514], ["Ga", 0.0, 0.8333, 0.1514], ["Ga", 1.0, 0.3333, 0.1514], ["N", 0.0, 0.5, 0.1639], ["N", 0.1667, 0.8333, 0.1639], ["N", 0.0, 0.0, 0.1639], ["N", 0.1667, 0.3333, 0.1639], ["N", 0.3333, 0.6667, 0.1639], ["N", 0.3333, 0.1667, 0.1639], ["N", 0.5, 0.5, 0.1639], ["N", 0.6667, 0.8333, 0.1639], ["N", 0.5, 0.0, 0.1639], ["N", 0.6667, 0.3333, 0.1639], ["N", 0.8333, 0.6667, 0.1639], ["N", 0.8333, 0.1667, 0.1639], ["Ga", 0.0, 0.5, 0.2019], ["Ga", 0.1667, 0.8333, 0.2019], ["Ga", 0.0, 0.0, 0.2019], ["Ga", 0.1667, 0.3333, 0.2019], ["Ga", 0.3333, 0.6667, 0.2019], ["Ga", 0.3333, 0.1667, 0.2019], ["Ga", 0.5, 0.5, 0.2019], ["Ga", 0.6667, 0.8333, 0.2019], ["Ga", 0.5, 0.0, 0.2019], ["Ga", 0.6667, 0.3333, 0.2019], ["Ga", 0.8333, 0.6667, 0.2019], ["Ga", 0.8333, 0.1667, 0.2019], ["N", 0.1667, 0.6667, 0.2144], ["N", 0.3333, 1.0, 0.2144], ["N", 0.1667, 0.1667, 0.2144], ["N", 0.3333, 0.5, 0.2144], ["N", 0.5, 0.8333, 0.2144], ["N", 0.5, 0.3333, 0.2144], ["N", 0.6667, 0.6667, 0.2144], ["N", 0.8333, 1.0, 0.2144], ["N", 0.6667, 0.1667, 0.2144], ["N", 0.8333, 0.5, 0.2144], ["N", 0.0, 0.8333, 0.2144], ["N", 1.0, 0.3333, 0.2144], ["H", 0.3333, 1.0, 0.2342], ["H", 0.1667, 0.1667, 0.2342], ["H", 0.3333, 0.5, 0.2342], ["H", 0.5, 0.8333, 0.2342], ["H", 0.6667, 0.6667, 0.2342], ["H", 0.6667, 0.1667, 0.2342], ["H", 0.8333, 0.5, 0.2342], ["H", 0.0, 0.8333, 0.2342], ["H", 1.0, 0.3333, 0.2342], ["N", 0.1611, 0.2503, 0.7239], ["O", 0.1194, 0.5365, 0.921], ["O", 0.3326, 0.6801, 0.581], ["O", 0.8224, 0.8229, 0.9235], ["O", 0.0223, 0.5123, 0.9654], ["O", 0.531, 0.1136, 0.9142], ["Nb", 0.0614, 0.757, 0.6616], ["O", 0.9783, 0.5594, 0.6626], ["O", 0.1915, 0.6987, 0.6298], ["O", 0.8662, 0.0299, 0.6286], ["O", 0.1315, 0.8221, 0.9642], ["O", 0.4547, 0.5881, 0.9234], ["Nb", 0.9859, 0.8299, 0.9376], ["O", 0.0226, 0.5216, 0.5811], ["O", 0.7233, 0.876, 0.669], ["Mg", 0.0264, 0.6059, 0.8877], ["Nb", 0.6893, 0.0429, 0.6472], ["O", 0.7423, 0.3565, 0.6805], ["Mg", 0.0211, 0.3425, 0.9395], ["Nb", 0.2152, 0.4761, 0.6588], ["O", 0.167, 0.3136, 0.581], ["O", 0.8925, 0.281, 0.7263], ["O", 0.2478, 0.8592, 0.6743], ["Nb", 0.6703, 0.1763, 0.9438], ["O", 0.9717, 0.1336, 0.9158], ["Nb", 0.8483, 0.3688, 0.6513], ["O", 0.5152, 0.0391, 0.5799], ["Nb", 0.679, 0.5115, 0.605], ["Nb", 0.5324, 0.6906, 0.6076], ["N", 0.0343, 0.8638, 0.6354], ["N", 0.3199, 0.6995, 0.9656], ["O", 0.365, 0.0179, 0.6241], ["N", 0.4253, 0.2215, 0.68], ["Nb", 0.0907, 0.3726, 0.7263], ["O", 0.805, 0.6277, 0.58], ["Nb", 0.8671, 0.3051, 0.8791], ["O", 0.1833, 0.3555, 0.9647], ["O", 0.9395, 0.2509, 0.8484], ["Nb", 0.5529, 0.9912, 0.8923], ["N", 0.0439, 0.0692, 0.676], ["O", 0.1892, 0.3891, 0.8189], ["N", 0.4862, 0.3331, 0.6246], ["Nb", 0.1738, 0.6782, 0.5946], ["O", 0.7059, 0.3927, 0.7367], ["Mg", 0.4942, 0.8213, 0.9441], ["O", 0.1697, 0.8347, 0.581], ["Nb", 0.1639, 0.674, 0.9479], ["O", 0.0384, 0.384, 0.6416], ["Nb", 0.311, 0.7134, 0.8476], ["O", 0.6625, 0.8343, 0.9629], ["Nb", 0.2969, 0.5653, 0.904], ["O", 0.538, 0.8426, 0.628], ["N", 0.3451, 0.5034, 0.6259], ["O", 0.6379, 0.8033, 0.5798], ["Nb", 0.7216, 0.2803, 0.716], ["O", 0.836, 0.6863, 0.9627], ["O", 0.3071, 0.6845, 0.813], ["Mg", 0.1872, 0.0016, 0.6071], ["O", 0.1476, 0.6952, 0.8585], ["O", 0.8263, 0.28, 0.9168], ["Nb", 0.8476, 0.0059, 0.9422], ["O", 0.3348, 0.2257, 0.9665], ["O", 0.3527, 0.2664, 0.917], ["O", 0.1675, 0.1776, 0.6196], ["N", 0.3196, 0.5634, 0.8666], ["O", 0.8236, 0.1853, 0.6672], ["Nb", 0.2084, 0.1719, 0.6962], ["Nb", 0.3473, 0.3702, 0.9463], ["O", 0.5729, 0.5533, 0.6778], ["O", 0.7875, 0.4634, 0.627], ["O", 0.3475, 0.7599, 0.9134], ["O", 0.069, 0.4227, 0.8818], ["O", 0.1475, 0.472, 0.6942], ["O", 0.6686, 0.3107, 0.9639], ["O", 0.4516, 0.8873, 0.8627], ["Nb", 0.407, 0.0479, 0.6932], ["O", 0.1082, 0.9854, 0.9149], ["Mg", 0.2265, 0.5202, 0.7907], ["O", 0.542, 0.7379, 0.7135], ["Mg", 0.6605, 0.6687, 0.9455], ["N", 0.4912, 0.4992, 0.5826], ["O", 0.3684, 0.6699, 0.6673], ["Nb", 0.5147, 0.1564, 0.6055], ["N", 0.6784, 0.1831, 0.6275], ["O", 0.6363, 0.332, 0.5819], ["O", 0.0098, 0.0011, 0.5812], ["O", 0.8446, 0.4511, 0.8738], ["Mg", 0.3726, 0.8442, 0.6464], ["Nb", 0.4561, 0.3785, 0.6607], ["O", 0.5329, 0.0127, 0.963], ["O", 0.8812, 0.1714, 0.5803], ["Nb", 0.1613, 0.1719, 0.9034], ["Nb", 0.9204, 0.9188, 0.6576], ["O", 0.2032, 0.366, 0.9181], ["O", 0.2436, 0.0316, 0.7108], ["N", 0.9764, 0.989, 0.9626], ["N", 0.2734, 0.3456, 0.6703], ["O", 0.1618, 0.475, 0.7562], ["O", 0.695, 0.1221, 0.8728], ["N", 0.1707, 0.2075, 0.8685], ["O", 0.6496, 0.9522, 0.9179], ["N", 0.5447, 0.1062, 0.7176], ["Nb", 0.3385, 0.3599, 0.6043], ["Nb", 0.136, 0.3452, 0.8523], ["O", 0.5261, 0.9899, 0.6683], ["O", 0.9324, 0.7822, 0.6809], ["O", 0.0268, 0.7083, 0.919], ["O", 0.3375, 0.1638, 0.583], ["Nb", 0.9973, 0.1345, 0.6012], ["Nb", 0.5524, 0.7147, 0.6811], ["N", 0.6573, 0.6512, 0.6244], ["O", 0.5143, 0.5049, 0.9652], ["N", 0.8269, 0.1552, 0.9611]]}, "definitions": "The barrier for holes is the channel's valence edge less the insulator's, and that for electrons is the insulator's conduction edge less the channel's. By our own rule, the glass's valence edge passes over one filled level for every 20 anions, which in oxides usually puts it 0.2 to 0.7 eV under the highest, and with nitrogen can put it further. Its conduction edge passes over up to as many empty levels that are spread over fewer than ten atoms.", "run_times": ["r²SCAN and HSE06 on the channel's crystal (4 atoms): 11 s on 16 vCPUs (Intel Xeon).", "melt, quench and vibrations of the glass with PET-MAD, 6 runs (105 atoms): 1,789 to 2,000 s each on 4 vCPUs (AMD EPYC).", "r²SCAN relaxation of the glass in the DFT code, 6 runs (105 atoms): 423 to 779 s each on 16 vCPUs (AMD EPYC, Intel Xeon).", "levels of the glass in the DFT code, once with HSE06 and twice with dielectric-dependent PBE0, 6 runs (105 atoms): 432 to 532 s each on 16 vCPUs (AMD EPYC, Intel Xeon).", "melt and quench of the insulator on the channel with PET-MAD, 10 runs (281 atoms): 1,163 to 2,845 s each on 16 vCPUs (AMD EPYC).", "r²SCAN relaxation of the stack in the DFT code, 10 runs (371 atoms): 392 to 809 s each on 16 vCPUs (AMD EPYC, Intel Xeon)."]}